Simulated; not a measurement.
{"formula": "LaIn2Sn", "space_group": "P4/mmm", "property": "relaxed structure and formation energy", "method": {"name": "r²SCAN", "program": "dft", "known_error": "On alloys and other crystals with few anions or none in our tests, it missed measured formation enthalpies by 0.05 eV per atom and volumes by 1.5% on average. Its competing phases and elements may have used one too. Put on one zero, their energies agreed within 0.13 meV per atom in nine of ten, but about one magnetic run in fifty ended in another state."}, "notes": ["A learned potential took the relaxation's first steps, and DFT finished it. No distortion of lower symmetry was looked for, except any that an order of spins or orbitals brings, so the crystal may be unstable against one.", "The values with spin–orbit coupling rest on a further run, with no atom moved. All the others leave it out.", "The hull is built from a list of measured and predicted phases of these elements, in the same method. Most of those were relaxed by a learned potential and then loosely by DFT, which in a few left the potential's cell as it was.", "The states at the Fermi level are averaged over about 0.1 eV.", "The formation energy is relative to double hcp La, tetragonal In and grey Sn.", "Our list of phases has no other structure of this formula, so none was compared.", "r²SCAN puts grey tin, the reference for Sn, about 0.1 eV per atom too far below white tin, the metal (against the real difference in Mehl et al., arXiv:2010.07168). So a metal's formation energy can be about 0.1 eV too high for each Sn atom, as our fit to measured intermetallics also finds, with a wide scatter. That changes its energy above the hull only where elemental Sn is a competing phase."], "values": {"formation_energy_eV_per_atom": -0.602, "energy_above_hull_meV_per_atom": 0, "cohesive_energy_eV_per_atom": 3.6, "band_gap_eV": 0.0, "states_at_fermi_level_per_eV_per_atom": 0.49, "unenhanced_sommerfeld_coefficient_mJ_per_K2_per_mol_of_atoms": 1.16, "density_g_per_cm3": 7.41, "volume_Å3_per_atom": 27.3, "magnetic_order": "none", "formation_energy_with_spin_orbit_eV_per_atom": -0.605, "band_gap_with_spin_orbit_eV": 0.0, "states_at_fermi_level_with_spin_orbit_per_eV_per_atom": 0.5, "dimensions_of_bonding": 3, "is_polar": false, "nearest_neighbours_Å": {"In–In": 3.34, "La–Sn": 3.34}, "neighbours": {"La": "4 Sn at 3.34 Å and 8 In at 3.40 Å [cuboctahedron]", "In": "4 In at 3.34 Å, 4 La at 3.40 Å and 4 Sn at 3.40 Å [cuboctahedron]", "Sn": "4 La at 3.34 Å and 8 In at 3.40 Å [cuboctahedron]"}, "lowest_mixture_of_other_formulas": [{"formula": "La2In5Sn", "space_group": "Pbam", "share_of_atoms": 0.5, "formation_energy_eV_per_atom": -0.599, "structure_is_from": "Alexandria"}, {"formula": "La2In3Sn3", "space_group": "Pmmm", "share_of_atoms": 0.5, "formation_energy_eV_per_atom": -0.598, "structure_is_from": "the Materials Project"}], "energy_above_that_mixture_meV_per_atom": -4}, "structure": {"cell": {"a": 4.717, "c": 4.908}, "sites": [["La", "1a", 0, 0, 0], ["In", "2e", 0, 0.5, 0.5], ["Sn", "1c", 0.5, 0.5, 0]], "relaxed_in": "r²SCAN", "before_relaxation": {"source": "a calculated one from the Alexandria database", "space_group": "P4/mmm", "cell": {"a": 4.72, "c": 4.933}, "sites": [["La", "1a", 0, 0, 0], ["In", "2e", 0, 0.5, 0.5], ["Sn", "1c", 0.5, 0.5, 0]]}}, "notes_on_the_results": {"notes": ["The relaxed crystal is itself among the listed phases, one from Alexandria.", "No lower state came from starting with parallel or opposed spins."]}, "run_times": {"relaxation_and_ground_state": ["The learned potential PET-MAD, first guess at the structure, which DFT may not use (4 atoms): 11 s on 4 vCPUs (Intel Xeon).", "r²SCAN single point, 8 runs: from 9 s (4 atoms, 288 k-points, light settings) to 19 s (8 atoms, 144 k-points, spin-polarised, light settings) on 4 vCPUs (AMD EPYC), summing to 1.8 min.", "r²SCAN relaxation (4 atoms, 360 k-points, 5 steps): 12 s on 4 vCPUs (AMD EPYC).", "r²SCAN relaxation (4 atoms, 1,936 k-points, 5 steps): 15 s on 16 vCPUs (AMD EPYC).", "r²SCAN single point with band energies (4 atoms, 392 k-points, bands at 193 k-points): 17 s on 4 vCPUs (AMD EPYC).", "r²SCAN single point with density of states (4 atoms, 1,296 k-points): 12 s on 4 vCPUs (AMD EPYC).", "r²SCAN+SOC single point with density of states (4 atoms, 1,296 k-points): 34 s on 16 vCPUs (Intel Xeon).", "Together these used 24 vCPU-minutes."]}}